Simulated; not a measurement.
{"material": "amorphous SiO₂/largely crystalline HfO₂ with an oxide layer of 50% Mg and 50% Sm", "family": "dipole layers between amorphous silica and largely crystalline hafnia", "design": {"dopant": "Mg", "codopant": "Sm", "share": 50}, "added_cations_1e14_per_cm2": {"Mg": 3.63, "Sm": 3.63}, "method": "Learned potentials made this structure. NEP89 quenched the two films, and PET-MAD relaxed them, and then, with every mass set to 25 u, melted the middle of the stack at 5000 K, held it at 3200 K for 4.5 ps, cooled it to 1400 K in 9 ps and then to 100 K, and relaxed it. r²SCAN in our DFT code at 500 eV (PAW, Γ point, dipole correction) then relaxed it for up to 12 steps, towards 0.12 eV/Å. Atoms tagged 0 stayed where the potentials put them, and those tagged 2 moved as one body. The undoped stacks' and crystalline oxides' values were calculated beforehand in our DFT code, with the same PAW files. A threshold shift is the vacuum step of a blank, which is the same stack with a layer of HfO₂, less this stack's. The learned potential is poor for open 4f shells, so it melted Y in place of Sm, and only the DFT relaxation tells the two apart. There Sm is trivalent, with its 4f electrons held in the core, so their levels are left out of the gap.", "check_against_measurements": "This method missed its check: for six elements, differences between mean shifts were 0.32 V off, where 0.25 was allowed and predicting no change gives 0.44. That supports a large change's direction, and not its size. The other quantities are unchecked. No measured shift was compared for Sm.", "limits": "There is no silicon channel, gate metal or fixed charge, and the layer was put at the interface by hand. The potentials have no explicit long-range electrostatics. PET-MAD's energies favour large dipoles more than r²SCAN's do, so it probably exaggerates differences between layers. The slab's free faces can set its gap. The melt's height is fixed by an assumed volume for each oxide, which the added thickness mostly repeats.", "note": "This is one small glass. Its step scatters from glass to glass by 0.6 to 1.2 V, depending on the layer, so only the mean of many is a prediction. A state's shares are as our DFT code divides it among the atoms, and another division would give other shares.", "caution": "Some of these results are doubtful; see the notes after them.", "zero_of_the_shifts": "The blank only adds HfO₂ to HfO₂, which should shift nothing, yet its vacuum step lies 0.26 ± 0.05 V from that of the stack with no layer, for an unknown cause. So the zero of these shifts is unsure by about that much, and those from the blank were mostly more negative than the measured ones.", "threshold_shift_of_all_cells_V": {"mean": -0.436, "standard_error": 0.072, "cells": 128, "mean_from_the_stack_with_no_layer": -0.172}, "r2SCAN": {"vacuum_step_hafnia_less_silica_eV": -0.694, "slab_gap_eV": 4.214, "highest_filled_state_shares": {"Si": 0.0, "O": 0.96, "Hf": 0.04, "Mg": 0.0, "Sm": 0.0}, "lowest_empty_state_shares": {"Si": 0.12, "O": 0.63, "Hf": 0.14, "Mg": 0.05, "Sm": 0.06}, "threshold_shift_V": -1.084, "largest_force_left_eV_per_angstrom": 0.103, "dopants": {"Mg": {"effective_coordination_number": 4.11, "oxygen_bond_angstrom": 2.001, "share_of_its_oxygens_on_Si": 0.36, "share_of_its_oxygens_on_Hf": 0.64}, "Sm": {"effective_coordination_number": 5.03, "oxygen_bond_angstrom": 2.304, "share_of_its_oxygens_on_Si": 0.39, "share_of_its_oxygens_on_Hf": 0.67}}, "Si_O_Si_bridges": 43, "oxygens_on_one_Si": 10, "O_O_bonds": 0}, "structure_from_the_learned_potentials": {"cell_angstrom": [10.5, 10.5, 29.0], "elements": "Si O O Si O O O O O O O O O O Si O O O O Si O Si O Si O O O Si O O Si O Si Si O O O O O Si O O Si Si Si Si Si O O O O O O Si Si O O O Si Si Si Si O O O O O O Si Si O O O O O Hf O O Hf Hf O O O Hf Hf O Hf O Hf O O Hf O O O O O O O O O O Hf Hf O Hf O Hf Hf Hf O O Hf O O O O O O O O Hf O O O O O O Hf O O Hf O Hf Hf O Hf O Hf Hf Hf O O O O Mg Sm O O O Sm O O Sm O O Mg Mg Sm Mg O O", "tags": "011000001100101101111111010100100110011011101011111001101100001100000110122221121212221222111222221221211121111121112211121121211222111122212122111111111111111111", "positions_angstrom": [[5.218, 5.362, 8.222], [0.93, 7.249, 12.719], [8.324, 3.584, 9.521], [4.324, 3.213, 6.333], [1.137, 1.319, 6.148], [6.629, 0.207, 6.351], [0.399, 10.289, 8.303], [4.559, 6.758, 7.663], [2.815, 4.022, 10.249], [2.072, 9.462, 11.607], [2.836, 3.386, 5.691], [2.194, 7.564, 6.878], [0.769, 8.002, 10.077], [7.838, 1.337, 8.468], [1.572, 3.139, 9.609], [8.982, 5.964, 10.306], [4.456, 1.588, 6.461], [9.13, 9.423, 10.022], [4.231, 0.813, 15.657], [0.715, 5.593, 13.19], [5.581, 5.532, 9.784], [4.293, 9.975, 9.646], [5.171, 9.227, 10.723], [8.663, 5.906, 11.908], [0.028, 6.51, 5.73], [9.867, 10.163, 12.537], [10.154, 7.907, 7.884], [1.726, 7.899, 11.349], [5.563, 3.87, 5.457], [4.366, 4.037, 7.755], [2.153, 0.644, 11.322], [4.326, 9.26, 6.51], [7.028, 4.199, 6.158], [9.408, 4.746, 9.307], [8.627, 7.259, 12.682], [3.38, 8.829, 8.875], [7.637, 2.713, 6.367], [2.826, 6.718, 11.059], [9.815, 8.921, 15.348], [1.472, 2.885, 6.427], [4.55, 4.991, 12.041], [7.348, 9.71, 11.963], [5.961, 8.838, 12.066], [0.607, 7.782, 6.56], [3.038, 5.113, 11.425], [0.201, 0.11, 6.681], [8.75, 10.247, 11.369], [7.22, 4.984, 11.992], [1.279, 1.724, 10.392], [9.836, 4.965, 12.594], [5.246, 9.158, 13.445], [1.792, 2.91, 8.019], [9.182, 0.542, 6.37], [5.839, 5.722, 11.366], [7.703, 2.133, 9.874], [9.522, 5.233, 7.78], [6.404, 2.338, 10.783], [3.503, 0.652, 10.425], [10.381, 8.952, 9.116], [7.81, 1.194, 6.866], [5.103, 0.162, 6.903], [3.623, 8.076, 7.449], [0.321, 4.144, 9.808], [8.666, 1.354, 11.011], [5.194, 0.178, 8.51], [0.514, 9.245, 5.846], [6.644, 5.122, 7.454], [0.252, 3.848, 5.954], [9.777, 5.136, 6.192], [4.722, 2.378, 15.749], [6.075, 7.222, 11.822], [8.309, 4.967, 5.471], [3.503, 9.694, 19.917], [5.444, 8.457, 21.719], [5.445, 5.738, 21.534], [1.948, 6.992, 23.116], [1.946, 5.739, 21.534], [3.369, 3.226, 15.589], [9.337, 6.484, 19.564], [5.442, 1.737, 23.108], [5.496, 9.107, 17.897], [3.692, 0.444, 23.472], [3.162, 7.064, 19.136], [7.193, 9.575, 22.005], [0.194, 4.33, 22.022], [1.942, 3.212, 21.726], [0.807, 10.086, 16.421], [7.191, 2.884, 23.542], [8.941, 1.737, 23.11], [8.944, 3.215, 21.729], [7.872, 1.74, 18.439], [5.404, 3.464, 19.049], [7.192, 0.09, 15.992], [7.193, 8.139, 23.538], [1.938, 0.488, 21.521], [8.948, 5.743, 21.54], [8.941, 0.49, 21.521], [1.946, 8.459, 21.718], [0.052, 4.576, 19.921], [0.192, 2.884, 23.543], [5.442, 0.486, 21.52], [4.149, 7.382, 16.307], [3.694, 4.327, 22.014], [2.197, 1.522, 19.496], [1.853, 0.204, 18.104], [4.819, 7.298, 18.124], [3.696, 8.14, 23.537], [1.837, 8.713, 19.247], [7.481, 5.844, 16.859], [1.974, 5.241, 19.224], [8.364, 7.61, 18.182], [0.666, 6.982, 19.546], [5.445, 6.991, 23.117], [1.264, 8.316, 17.38], [7.563, 4.254, 15.78], [4.268, 1.79, 19.35], [7.191, 0.442, 23.477], [3.697, 5.695, 23.489], [7.229, 3.918, 19.838], [5.627, 2.735, 17.106], [9.562, 10.229, 17.562], [3.695, 9.575, 22.001], [8.972, 5.189, 18.086], [7.262, 9.858, 19.918], [7.195, 5.696, 23.495], [1.826, 5.476, 17.281], [8.945, 8.462, 21.727], [10.404, 1.805, 19.608], [9.173, 3.244, 18.884], [5.444, 3.211, 21.723], [0.202, 5.696, 23.498], [1.941, 1.737, 23.109], [5.884, 5.553, 18.006], [8.25, 9.019, 16.603], [8.973, 0.262, 19.418], [0.818, 5.529, 14.778], [0.196, 9.577, 22.003], [0.189, 0.442, 23.478], [8.947, 6.994, 23.123], [7.816, 2.244, 16.065], [7.194, 4.329, 22.02], [0.126, 9.556, 19.957], [3.692, 2.885, 23.538], [0.199, 8.14, 23.536], [1.926, 1.223, 12.798], [10.418, 1.259, 13.612], [1.32, 3.52, 16.317], [8.656, 2.049, 14.197], [3.809, 4.449, 19.823], [2.191, 9.331, 15.112], [5.195, 9.348, 15.588], [1.968, 4.78, 12.584], [7.062, 7.54, 15.849], [7.075, 2.747, 12.83], [1.883, 3.186, 18.464], [5.914, 2.478, 14.601], [2.673, 0.674, 14.488], [5.346, 10.456, 19.447], [2.058, 7.133, 15.823], [9.834, 8.457, 13.473], [9.613, 2.884, 16.922], [0.957, 1.326, 15.343]]}, "structure_after_r2SCAN": {"cell_angstrom": [10.5, 10.5, 29.0], "elements": "Si O O Si O O O O O O O O O O Si O O O O Si O Si O Si O O O Si O O Si O Si Si O O O O O Si O O Si Si Si Si Si O O O O O O Si Si O O O Si Si Si Si O O O O O O Si Si O O O O O Hf O O Hf Hf O O O Hf Hf O Hf O Hf O O Hf O O O O O O O O O O Hf Hf O Hf O Hf Hf Hf O O Hf O O O O O O O O Hf O O O O O O Hf O O Hf O Hf Hf O Hf O Hf Hf Hf O O O O Mg Sm O O O Sm O O Sm O O Mg Mg Sm Mg O O", "tags": "011000001100101101111111010100100110011011101011111001101100001100000110122221121212221222111222221221211121111121112211121121211222111122212122111111111111111111", "positions_angstrom": [[5.218, 5.362, 8.222], [0.969, 7.226, 12.691], [8.338, 3.59, 9.527], [4.324, 3.213, 6.333], [1.137, 1.319, 6.148], [6.629, 0.207, 6.351], [0.399, 10.289, 8.303], [4.559, 6.758, 7.663], [2.846, 3.991, 10.235], [2.108, 9.442, 11.587], [2.836, 3.386, 5.691], [2.194, 7.564, 6.878], [0.773, 8.008, 10.072], [7.838, 1.337, 8.468], [1.588, 3.124, 9.609], [9.017, 5.991, 10.252], [4.456, 1.588, 6.461], [9.119, 9.42, 10.0], [4.302, 0.912, 15.702], [0.706, 5.572, 13.145], [5.57, 5.559, 9.78], [4.32, 9.955, 9.636], [5.271, 9.182, 10.622], [8.678, 5.945, 11.844], [0.028, 6.51, 5.73], [9.927, 10.174, 12.474], [10.154, 7.907, 7.884], [1.753, 7.885, 11.322], [5.563, 3.87, 5.457], [4.366, 4.037, 7.755], [2.196, 0.621, 11.299], [4.326, 9.26, 6.51], [7.028, 4.199, 6.158], [9.431, 4.736, 9.301], [8.679, 7.304, 12.6], [3.38, 8.829, 8.875], [7.637, 2.713, 6.367], [2.831, 6.692, 11.008], [10.009, 8.928, 15.28], [1.472, 2.885, 6.427], [4.555, 5.007, 12.038], [7.385, 9.716, 11.964], [5.983, 8.867, 12.026], [0.607, 7.782, 6.56], [3.052, 5.094, 11.402], [0.201, 0.11, 6.681], [8.772, 10.26, 11.347], [7.241, 5.045, 11.929], [1.317, 1.691, 10.362], [9.819, 4.969, 12.538], [5.204, 9.267, 13.34], [1.792, 2.91, 8.019], [9.182, 0.542, 6.37], [5.834, 5.753, 11.362], [7.696, 2.142, 9.858], [9.522, 5.233, 7.78], [6.393, 2.347, 10.742], [3.564, 0.626, 10.446], [10.381, 8.952, 9.116], [7.81, 1.194, 6.866], [5.103, 0.162, 6.903], [3.623, 8.076, 7.449], [0.34, 4.132, 9.814], [8.671, 1.361, 10.987], [5.194, 0.178, 8.51], [0.514, 9.245, 5.846], [6.644, 5.122, 7.454], [0.252, 3.848, 5.954], [9.777, 5.136, 6.192], [4.848, 2.452, 15.729], [6.06, 7.238, 11.866], [8.309, 4.967, 5.471], [3.648, 9.779, 19.829], [5.594, 8.541, 21.622], [5.595, 5.822, 21.438], [2.097, 7.076, 23.02], [2.096, 5.823, 21.438], [3.55, 3.353, 15.492], [9.475, 6.538, 19.461], [5.592, 1.821, 23.011], [5.634, 9.08, 17.898], [3.842, 0.528, 23.376], [3.304, 7.126, 19.095], [7.343, 9.659, 21.908], [0.344, 4.414, 21.926], [2.091, 3.296, 21.629], [0.976, 10.136, 16.371], [7.34, 2.968, 23.446], [9.09, 1.821, 23.014], [9.093, 3.299, 21.633], [7.986, 1.804, 18.361], [5.554, 3.544, 18.999], [7.326, 0.099, 15.969], [7.343, 8.223, 23.442], [2.087, 0.572, 21.425], [9.098, 5.827, 21.444], [9.09, 0.574, 21.425], [2.096, 8.543, 21.622], [0.18, 4.654, 19.824], [0.341, 2.968, 23.447], [5.592, 0.57, 21.424], [4.322, 7.352, 16.281], [3.843, 4.411, 21.918], [2.342, 1.599, 19.429], [1.985, 0.284, 18.036], [4.971, 7.28, 18.102], [3.845, 8.224, 23.441], [1.993, 8.779, 19.172], [7.628, 5.857, 16.734], [2.111, 5.311, 19.147], [8.489, 7.667, 18.107], [0.793, 7.059, 19.454], [5.594, 7.075, 23.021], [1.458, 8.377, 17.302], [7.694, 4.271, 15.662], [4.398, 1.873, 19.282], [7.34, 0.526, 23.381], [3.847, 5.779, 23.393], [7.4, 4.001, 19.757], [5.767, 2.806, 17.069], [9.71, 10.285, 17.459], [3.844, 9.659, 21.904], [9.127, 5.247, 17.959], [7.414, 9.932, 19.823], [7.344, 5.78, 23.398], [1.954, 5.571, 17.221], [9.094, 8.546, 21.63], [10.528, 1.884, 19.531], [9.3, 3.316, 18.822], [5.594, 3.295, 21.626], [0.352, 5.78, 23.401], [2.09, 1.821, 23.013], [6.055, 5.556, 17.922], [8.418, 9.03, 16.52], [9.127, 0.323, 19.323], [0.788, 5.495, 14.726], [0.345, 9.661, 21.906], [0.339, 0.526, 23.381], [9.096, 7.078, 23.026], [7.932, 2.238, 16.071], [7.343, 4.413, 21.923], [0.277, 9.634, 19.862], [3.841, 2.969, 23.442], [0.348, 8.224, 23.44], [2.0, 1.226, 12.759], [10.53, 1.236, 13.591], [1.404, 3.583, 16.21], [8.812, 2.004, 14.21], [3.966, 4.542, 19.73], [2.42, 9.414, 15.067], [5.276, 9.389, 15.566], [1.958, 4.76, 12.538], [7.256, 7.559, 15.722], [7.222, 2.781, 12.822], [2.026, 3.265, 18.408], [6.042, 2.441, 14.592], [2.83, 0.745, 14.431], [5.492, 10.517, 19.367], [2.208, 7.168, 15.65], [9.885, 8.474, 13.422], [9.718, 2.905, 16.872], [1.1, 1.347, 15.27]]}, "notes_on_the_results": {"known_limit": "Where our DFT code holds a lanthanide's 4f shell in the core, it uses pslibrary's PAW files with an added f projector. That projector was set by agreement with VASP, so a repeat in VASP isn't wholly independent. "}, "run_times": ["melt and quench of 2 cells with the learned potential PET-MAD, 64 runs (162 atoms): 2,073 to 5,385 s each on 4 vCPUs (AMD EPYC, Intel Xeon).", "r²SCAN relaxation in our DFT code, 128 runs (162 atoms): 126 to 837 s each on 16 vCPUs (AMD EPYC, Intel Xeon).", "HSE06 single point in our DFT code, 4 runs (162 atoms): 454 to 574 s each on 16 vCPUs (AMD EPYC)."]}